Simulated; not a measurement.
{"formula": "CaPd6Ga12", "space_group": "R-3m", "property": "relaxed structure and formation energy", "method": {"name": "r²SCAN", "program": "dft", "known_error": "On alloys and other crystals with few anions or none in our tests, it missed measured formation enthalpies by 0.05 eV per atom and volumes by 1.5% on average. Its competing phases and elements may have used any of our builds. Put on one zero, their energies agreed within 0.13 meV per atom in nine of ten, but about one magnetic run in fifty ended in another state."}, "notes": ["A learned potential took the relaxation's first steps, and DFT finished it. No distortion of lower symmetry was looked for, except any that an order of spins or orbitals brings, so the crystal may be unstable against one.", "The hull is built from a list of measured and predicted phases of these elements, in the same method. Most of those were relaxed by a learned potential and then loosely by DFT, which in a few left the potential's cell as it was.", "In our tests the cohesive energies of 22 transition metals missed by 0.4 eV per atom on average, and a compound carries its elements' errors in proportion.", "The states at the Fermi level are averaged over about 0.1 eV.", "A label such as Ga1 counts that element's sites, in the structure's order.", "The formation energy is relative to fcc Ca, fcc Pd (ferromagnetic in r²SCAN, unlike the real metal; the moments lower that metal by about 10 meV per Pd atom) and α-Ga.", "Our list of phases has no other structure of this formula, so none was compared."], "values": {"formation_energy_eV_per_atom": -0.488, "energy_above_hull_meV_per_atom": 51, "cohesive_energy_eV_per_atom": 3.69, "band_gap_eV": 0.0, "states_at_fermi_level_per_eV_per_atom": 0.2, "unenhanced_sommerfeld_coefficient_mJ_per_K2_per_mol_of_atoms": 0.46, "density_g_per_cm3": 7.77, "volume_Å3_per_atom": 17.04, "magnetic_order": "none", "dimensions_of_bonding": 3, "is_polar": false, "nearest_neighbours_Å": {"Ga–Ga": 2.49, "Pd–Ga": 2.5, "Ca–Ga": 3.2}, "neighbours": {"Ca": "18 Ga (6 at 3.20 and 12 at 3.78 Å) and 6 Pd at 3.83 Å", "Pd": "8 Ga at 2.50 to 2.82 Å, 2 Pd at 3.03 Å and 1 Ca at 3.83 Å", "Ga1": "7 Ga (3 at 2.49 to 2.75 and 4 at 3.14 to 3.50 Å), 4 Pd (2 at 2.50 and 2 at 2.69 Å) and 2 Ca at 3.78 Å", "Ga2": "4 Pd (1 at 2.55, 2 at 2.63 and 1 at 2.82 Å), 5 Ga (2 at 2.75, 2 at 2.83 and 1 at 3.26 Å) and 1 Ca at 3.20 Å"}, "lowest_mixture_of_other_formulas": [{"formula": "CaPdGa6", "space_group": "P4/mmm", "share_of_atoms": 0.421, "formation_energy_eV_per_atom": -0.452, "structure_is_from": "OQMD"}, {"formula": "PdGa", "space_group": "P2_13", "share_of_atoms": 0.316, "formation_energy_eV_per_atom": -0.656, "structure_is_from": "the Materials Project"}, {"formula": "Pd2Ga3", "space_group": "P-3m1", "share_of_atoms": 0.263, "formation_energy_eV_per_atom": -0.538, "structure_is_by_analogy": true}], "energy_above_that_mixture_meV_per_atom": 51}, "structure": {"cell": {"a": 11.259, "c": 8.846}, "sites": [["Ca", "3a", 0, 0, 0], ["Pd", "18h", 0.1419, 0.8581, 0.5693], ["Ga", "18g", 0.3893, 0, 0.5], ["Ga", "18h", 0.0838, 0.9162, 0.3109]], "relaxed_in": "r²SCAN", "before_relaxation": {"source": "a calculated one from the Alexandria database", "space_group": "R-3m", "cell": {"a": 11.394, "c": 8.928}, "sites": [["Ca", "3a", 0, 0, 0], ["Pd", "18h", 0.1421, 0.8579, 0.5698], ["Ga", "18g", 0.3891, 0, 0.5], ["Ga", "18h", 0.0838, 0.9162, 0.312]]}}, "notes_on_the_results": {"notes": ["No lower state came from starting with parallel spins."]}, "run_times": {"relaxation_and_ground_state": ["The learned potential PET-MAD, first guess at the structure, which DFT may not use (19 atoms): 11 s on 4 vCPUs (AMD EPYC).", "r²SCAN single point, 2 runs (19 atoms): 16 s (100 k-points, light settings) and 33 s (28 k-points, spin-polarised) on 4 vCPUs (Intel Xeon).", "r²SCAN single point, 3 runs (19 atoms): from 12 s (100 k-points, spin-polarised, light settings) to 26 s (7×7×7 k-mesh) on 16 vCPUs (Intel Xeon), summing to 55 s.", "r²SCAN relaxation (19 atoms, 175 k-points, 6 steps): 31 s on 16 vCPUs (Intel Xeon).", "r²SCAN single point with band energies (19 atoms, 175 k-points, bands at 103 k-points): 41 s on 16 vCPUs (Intel Xeon).", "Together these used 38 vCPU-minutes."]}}